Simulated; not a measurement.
{"formula": "SrAu3Ge", "space_group": "P4/nmm", "property": "phonon-limited electrical resistivity", "method": {"name": "Harmonic phonons and their coupling to the electrons by linear response in r²SCAN, without spin–orbit coupling, and then the Boltzmann equation, whose result our own script scales to the converged plasma energy", "program": "dft", "known_error": "In our tests it gave 0.35 to 1.6 times the measured resistivities of 37 compounds, and typically 0.85 times."}, "notes": ["The mesh of phonons stands for a supercell 13 Å wide. The electrons' smearing of 0.4 eV, with which the phonons were calculated, can hide a weak charge-density wave. For the sums over the Fermi surface, the phonons and their coupling were interpolated onto a much denser mesh.", "The resistivity that is given without an axis is the inverse of the conductivity's mean over directions, the mean free path is a mean too, and the plasma energy a root mean square.", "In our tests on 20 superconductors, λ in r²SCAN was typically 1.5 times the value inferred from experiment."], "caution": "Some of these results are doubtful; see the notes after them.", "values": {"resistivity_300K_microohm_cm": 59, "resistivity_by_axis_300K_microohm_cm": {"a": 67, "c": 47}, "resistivity_rise_300K_percent_per_K": 0.34, "resistivity_77K_microohm_cm": 14, "resistivity_of_8nm_wire_along_best_of_three_axes_300K_microohm_cm": 55, "current_weighted_mean_free_path_300K_nm": 2.6, "drude_lifetime_300K_fs": 3.0, "electronic_thermal_conductivity_by_wiedemann_franz_300K_W_per_m_K": 13, "plasma_energy_eV": 5.2, "plasma_energy_by_axis_eV": {"a": 4.9, "c": 5.8}, "root_mean_square_fermi_speed_1e6_m_per_s": 0.73, "states_of_both_spins_at_fermi_level_per_eV_per_atom": 0.43, "electron_phonon_coupling_lambda": 1.33, "transport_electron_phonon_coupling": 1.39, "phonon_energy_below_which_half_of_the_transport_coupling_lies_meV": 3.1, "phonon_energy_below_which_half_of_the_resistivity_at_77K_lies_meV": 3.0}, "structure": {"origin_choice": 2, "cell": {"a": 6.306, "c": 5.568}, "sites": [["Sr", "2a", 0.75, 0.25, 0], ["Au", "2c", 0.25, 0.25, 0.1756], ["Au", "4e", 0, 0, 0.5], ["Ge", "2c", 0.25, 0.25, 0.7309]], "relaxed_in": "r²SCAN", "starting_structure": "a measured one from the Crystallography Open Database"}, "ground_state": {"method": "r²SCAN", "program": "dft", "energy_above_hull_meV_per_atom": 0, "magnetic_order": "none"}, "notes_on_the_results": {"notes": ["A separate calculation in PBEsol, with spin–orbit coupling, found an imaginary harmonic phonon, of 1.4i meV. That instability is slight enough to be an error of the meshes or the functional, but it makes these values less sure.", "Half of λ_tr comes from phonons under 3.1 meV. Phonons this soft may be real, or too soft. In our test, r²SCAN gave Cd such phonons, and two to three times its measured resistivity.", "In μΩ cm, the resistivity is 1207 times the transport coupling, λ_tr, over the square of the plasma energy in eV, times 0.99 for how fully 300 K excites the phonons, and times 0.96 for the rest: the current favours the states that scatter least, and the bands change within kT of the Fermi level. The rise with temperature and the value at 77 K are by Ziman's formula, which at 77 K lay 10 to 80% above the full Boltzmann equation in our tests.", "The mean free path is so short that a real crystal's resistivity would begin to saturate, below the value given. The wire is a square one along c, the best of three directions at right angles, whose walls scatter every electron diffusely. Wires in other directions may differ: in our two tests on cubic metals, they gave up to 7% more in NiAl, and about twice as much in ReO₃.", "The mean free path isn't scaled to the converged plasma energy, and its convergence with the mesh for the Fermi surface wasn't checked. With an eighth of the points on the mesh for the Fermi surface, the resistivity comes out 1% higher, and the wire's differs by 1%. The full mesh's density of states is within 3% of the converged one. The phonons' own mesh wasn't refined. At q = (0.5, 0, 0) and q = (0.5, 0, 0.5) in the reciprocal axes of the cell that is given, where a distortion would double the primitive cell, the phonons are merely interpolated, so an instability there could be missed.", "Its λ is over 1.3, and one so large is often overstated. In our test, three compounds with one got about two to four times the λ that measurements give. The resistivity rises with λ. Spin–orbit coupling is left out, which may matter with Au."]}, "run_times": {"this_property": ["r²SCAN single point, 2 runs (10 atoms): 7 s (48 k-points) and 17 s (384 k-points) on 4 vCPUs (AMD EPYC).", "r²SCAN relaxation (10 atoms, 180 k-points, 2 steps): 7 s on 16 vCPUs (AMD EPYC).", "r²SCAN DFPT electron–phonon coupling with its ground state, Boltzmann resistivity and Eliashberg equations (10 atoms, 216 k-points, 8-point q-mesh, 4,096-point fine k- and q-mesh): 40 min on 60 vCPUs (Intel Xeon).", "Together these used 40 vCPU-hours."]}}